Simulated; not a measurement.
{"formula": "Ti3PdO", "space_group": "Cmcm", "property": "Bader charges", "method": {"name": "r²SCAN, with Bader's analysis of the density", "program": "our DFT code", "known_error": "In our tests on over 100 crystals, our DFT code's and VASP's mean charges of an element differed by 0.01 e in the median, and by about 0.3 e at most, in perchlorates, where our DFT code's match a calculation with all the electrons."}, "notes": ["Sites are numbered by element in the order of the structure's list, and are given only where an element's atoms differ by 0.05 e or more.", "A Bader charge is not an oxidation state: in a salt it's usually smaller, and in an alloy it also counts how the atoms share the space.", "Our own script averages the atoms' charges, and gives any maximum of the density on a bond between two like atoms of a non-metal or metalloid to those atoms.", "Electrons between the atoms, as in an electride, count as an atom's unless the density has a maximum there."], "caution": "The crystal's structure or ground state is in some doubt; see the notes after the results.", "structure": {"cell": {"a": 3.078, "b": 10.642, "c": 8.323}, "sites": [["Ti", "4c", 0, 0.0445, 0.25], ["Ti", "8f", 0, 0.3739, 0.0492], ["Pd", "4c", 0, 0.7506, 0.25], ["O", "4a", 0, 0, 0]], "relaxed_in": "r²SCAN", "starting_structure": "a calculated one from the Open Quantum Materials Database"}, "values": {"mean_charges_e": {"Ti": 1.2, "Pd": -2.08, "O": -1.53}, "charges_of_unlike_sites_e": {"Ti1": 1.06, "Ti2": 1.27}, "mean_basin_volumes_Å3": {"Ti": 11.3, "Pd": 24.2, "O": 10.0}}, "ground_state": {"method": "r²SCAN", "program": "our DFT code", "energy_above_hull_meV_per_atom": 27, "magnetic_order": "none"}, "notes_on_the_results": {"notes": ["The remaining notes are on the crystal's structure and ground state.", "Another structure of this formula, one from the Materials Project in space group I4/mcm, lies 7 meV per atom below the crystal."]}, "run_times": {"this_property": ["Our DFT code, r²SCAN single point with Bader charges (10 atoms, 648 k-points): 46 s on 4 vCPUs (Intel Xeon)."]}}